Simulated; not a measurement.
{"formula": "Rb2AgSc3F12", "space_group": "R-3m", "property": "relaxed structure and formation energy", "method": {"name": "r²SCAN", "program": "dft", "known_error": "On oxides and halides in our tests, it missed measured formation enthalpies by 0.07 eV per atom and volumes by 1% on average. Its competing phases and elements may have used any of our builds. Put on one zero, their energies agreed within 0.13 meV per atom in nine of ten, but about one magnetic run in fifty ended in another state."}, "notes": ["A learned potential took the relaxation's first steps, and DFT finished it. No distortion of lower symmetry was looked for, except any that an order of spins or orbitals brings, so the crystal may be unstable against one.", "The hull is built from a list of measured and predicted phases of these elements, in the same method. Most of those were relaxed by a learned potential and then loosely by DFT, which in a few left the potential's cell as it was.", "In our tests the cohesive energies of 22 transition metals missed by 0.4 eV per atom on average, and a compound carries its elements' errors in proportion.", "A label such as F1 counts that element's sites, in the structure's order.", "The formation energy is relative to bcc Rb, fcc Ag, hcp Sc (ferromagnetic in r²SCAN, unlike the real metal; the moments lower that metal by about 40 meV per Sc atom) and F₂ molecules.", "Our list of phases has no other structure of this formula, so none was compared.", "r²SCAN puts Cu's and Ag's filled d levels too high, so such a compound's gap is typically 1 to 2 eV too narrow, and can close."], "values": {"formation_energy_eV_per_atom": -3.638, "energy_above_hull_meV_per_atom": 48, "cohesive_energy_eV_per_atom": 5.14, "band_gap_eV": 4.05, "gap_is_direct": false, "least_direct_gap_eV": 4.13, "density_g_per_cm3": 3.43, "volume_Å3_per_atom": 17.24, "magnetic_order": "none", "dimensions_of_bonding": 3, "is_polar": false, "nearest_neighbours_Å": {"Sc–F": 1.97, "Ag–F": 2.52, "Rb–F": 2.79}, "neighbours": {"Rb": "9 F (3 at 2.79, 3 at 3.52 and 3 at 3.59 Å) [6 more F at 3.90 Å]", "Ag": "6 F at 2.52 Å", "Sc": "6 F (2 at 1.97 and 4 at 2.03 Å) [ScF₆ octahedron, angles 86 to 94°]", "F1": "2 Sc at 2.03 Å (146° apart) and 2 Rb at 3.52 and 3.59 Å", "F2": "1 Sc at 1.97 Å, 1 Ag at 2.52 Å and 1 Rb at 2.79 Å"}, "shortest_distances_of_other_pairs_Å": {"Ag–Sc": 3.72, "Sc–Sc": 3.89}, "lowest_mixture_of_other_formulas": [{"formula": "RbSc2F7", "space_group": "Cmmm", "share_of_atoms": 0.741, "formation_energy_eV_per_atom": -4.064, "structure_is_by_analogy": true}, {"formula": "Rb2ScF5", "space_group": "C2/m", "share_of_atoms": 0.148, "formation_energy_eV_per_atom": -3.697, "structure_is_by_analogy": true}, {"formula": "AgF", "space_group": "P6_3/mmc", "share_of_atoms": 0.111, "formation_energy_eV_per_atom": -1.159, "structure_is_from": "our own calculations"}], "energy_above_that_mixture_meV_per_atom": 48}, "structure": {"cell": {"a": 7.777, "c": 17.775}, "sites": [["Rb", "6c", 0, 0, 0.3753], ["Ag", "3a", 0, 0, 0], ["Sc", "9d", 0.5, 0, 0.5], ["F", "18h", 0.1269, 0.8731, 0.1632], ["F", "18h", 0.1616, 0.8384, 0.7227]], "relaxed_in": "r²SCAN", "before_relaxation": {"source": "a calculated one from the Alexandria database", "space_group": "R-3m", "cell": {"a": 7.875, "c": 18.313}, "sites": [["Rb", "6c", 0, 0, 0.3704], ["Ag", "3a", 0, 0, 0], ["Sc", "9d", 0.5, 0, 0.5], ["F", "18h", 0.126, 0.874, 0.1643], ["F", "18h", 0.1624, 0.8376, 0.7248]]}}, "notes_on_the_results": {"notes": ["Through its 6 F, Ag shares corners with 6 Sc. Through its 6 F, Sc shares corners with 2 Ag and 4 Sc (Sc–F–Sc 146°). That count leaves out Rb.", "The AgF in the mixture lies 20 meV per atom below a measured form, which is in space group Fm-3m (COD 9008598).", "No moments survive from a start with parallel spins.", "The band gap is indirect, from the zone-boundary point k = (0, 0, 1.5) to Γ. The least direct gap lies at Γ. Here k is in the reciprocal axes of the conventional cell."]}, "run_times": {"relaxation_and_ground_state": ["The learned potential PET-MAD, first guess at the structure, which DFT may not use (18 atoms): 9 s on 4 vCPUs (AMD EPYC).", "r²SCAN single point (18 atoms, 3×3×3 k-mesh, spin-polarised): 16 s on 4 vCPUs (Intel Xeon).", "r²SCAN relaxation (18 atoms, 3×3×3 k-mesh, 7 steps): 22 s on 4 vCPUs (Intel Xeon).", "r²SCAN relaxation (18 atoms, 5×5×5 k-mesh, 2 steps): 8 s on 16 vCPUs (AMD EPYC).", "r²SCAN single point with band energies (18 atoms, 3×3×3 k-mesh, bands at 50 k-points): 14 s on 16 vCPUs (Intel Xeon).", "r²SCAN single point with band energies (18 atoms, 3×3×3 k-mesh, bands at 19 k-points): 11 s on 4 vCPUs (Intel Xeon).", "Together these used 9.7 vCPU-minutes."]}}